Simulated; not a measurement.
{"formula": "SrO2", "space_group": "Pnma", "property": "band gap", "method": {"name": "HSE06, without phonons or spin–orbit coupling, but for the values that name the coupling", "program": "dft"}, "notes": ["Whether the gap is direct is left open, since the calculated cell is nearly 4 copies of a smaller one, whose bands it folds together.", "The remaining notes are on the crystal's structure and ground state.", "The crystal's structure is within 0.1 Å of space group Immm."], "caution": "The crystal's structure or ground state is in some doubt; see the notes after the results.", "structure": {"cell": {"a": 8.463, "b": 4.895, "c": 4.402}, "sites": [["Sr", "4c", 0.125, 0.25, 0.2432], ["O", "4c", 0.3708, 0.25, 0.5745], ["O", "4c", 0.3794, 0.25, 0.9141]], "relaxed_in": "r²SCAN", "starting_structure": "a calculated one from the Materials Project"}, "values": {"band_gap_eV": 4.25, "gap_type": null, "least_direct_gap_eV": null, "band_gap_with_spin_orbit_eV": 4.25}, "ground_state": {"method": "r²SCAN", "program": "dft", "energy_above_hull_meV_per_atom": 23, "band_gap_eV": 2.74, "magnetic_order": "none"}, "notes_on_the_results": {"notes": ["Spin–orbit coupling doesn't change the gap in r²SCAN on this structure, and so is taken not to change HSE06's.", "The remaining notes are on the crystal's structure and ground state.", "The crystal's relaxation moved far from the starting structure.", "The crystal lies 23 meV per atom above another structure of this formula, one from OQMD in space group C2/c.", "Another structure of this formula, a measured one (COD 1010114) in space group I4/mmm, lies 13 meV per atom below the crystal."], "on_the_method": {"known_error": "In our tests on crystals other than halides to which it gave 4 to 6 eV, HSE06 missed 14 measured band gaps by 0.4 eV on average, nearly always too narrow, and 28 edges of absorption by as much, either way."}}, "run_times": {"this_property": ["HSE06 single point with band energies (12 atoms, 75 k-points, bands at 3 k-points): 42 s on 16 vCPUs (Intel Xeon).", "r²SCAN+SOC single point with band energies (12 atoms, 48 k-points, with a search for the band edges): 82 s on 16 vCPUs (AMD EPYC).", "Together these used 33 vCPU-minutes.", "Of these, the runs added for a study of the band edges with spin–orbit coupling used 22 vCPU-minutes."]}}